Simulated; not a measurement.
{"step": "CH2C(CH2)N* → CH2CN* + CH2*", "face": "CoSi₂(111)", "about": "Part of a network of reactions for the thermal atomic layer deposition of CoSi2 on itself. The slab was cut from the crystal at rev-vdW-DF2's lattice (a = 5.349 Å), and is 10.7 Å thick, with its lowest 50% of atoms held and Si outermost. In rev-vdW-DF2 it had the lowest surface energy of 18 endings of 9 low-index faces that aren't polar, each in its smallest cell, at chemical potentials midway between those of the film's equilibria with its two neighbouring solids. In rev-vdW-DF2's tests of this slab with Cl, CO and an adatom, a finer k-mesh than the energies' moved an energy of adsorption by up to 0.02 eV (1.6%), a wider cell (where the site was the same) by 0.01 eV (1.2%), and more held layers by 0.09 eV (7.5%), where the percentages are of those energies' mean size.", "method": "Plane-wave PAW DFT in our DFT code. rev-vdW-DF2 made the structures and vibrations, from starts that learned potentials proposed, and r²SCAN+rVV10, optB88-vdW and RPBE are single points on those structures. optB88-vdW is close kin to rev-vdW-DF2, so their agreement shows little, and RPBE has no dispersion, so it binds large fragments too weakly. A star marks what is adsorbed. Each fragment is alone in its cell on a clean face, where a film that grows is crowded and rough. Energies are electronic, with no zero-point energy unless they say so. The slab is Co36Si72, with its lowest 54 atoms held, in a cell of 1.12 nm² by 27.5 Å, with a dipole correction. Its k-mesh is 2×2 shifted for structures and 3×3 shifted for energies, which are extrapolated from a Gaussian smearing of 0.2 eV. Each energy had a search for lower electronic states. rev-vdW-DF2's also tested for a magnet, and the other methods have spin only where it found one. Wavenumbers are with the slab held still, so by the reduced mass the stretch of a bond to one of its atoms is too low, by up to about half where that atom is much the lighter. Reactants and products are each at their lowest found, and apart, from runs that aren't among those timed here. Atoms count as bonded within 1.22 times the sum of their covalent radii plus 0.1 Å, and hollows of different stacking aren't told apart.", "search": "The learned potential PET-MAD began 18 scans and 40 guesses with the bonds half made, and refined the lowest, which it also tried at 24 other places. Another learned potential climbed from 32 copies of the lowest tops. DFT tried 2 of the lowest paths, and a lower one may exist. Moves between sites and conformers are taken to be faster than the step. One calculator jumped between all these structures, which is the likely cause of any warning on its trajectory's energy.", "known_errors": ["Against 15 barriers of small molecules on Ru, Rh, Ir and NiAl, derived from measurements (three are those of functionals that match molecular beams, one of them RPBE), the mean absolute error was 0.41 eV (46% of the mean size) in rev-vdW-DF2, 0.50 (55%) in r²SCAN+rVV10, 0.35 (39%) in optB88-vdW and 0.16 (18%) in RPBE. On average rev-vdW-DF2 put the 7 from the gas 0.56 eV (77%) too low, the 5 splittings on the surface 0.29 eV (31%) too low and the 3 recombinations 0.28 eV (22%) too high. In rev-vdW-DF2, 29 differences between them of over 0.2 eV (0.87 on average) were 58% off, and 86% had the right sign. So rev-vdW-DF2 missed our pass mark (0.2 eV and 25%, with differences under 50% off and 85% right in sign). RPBE met it. Trends between faces are barely tested. No measured case had a halogen, a precursor or a large ligand, or was on Mo or a silicide.", "A random 162 steps were searched again on PET-MAD alone, about three times as hard and from another seed. In rev-vdW-DF2 its top was over 0.1 eV lower (about 14% of a typical barrier) in 24, and that much higher in 11. Only 10 of the lower ones were converged saddles that lead to the products, and those were at most 0.5 eV lower.", "As a test of the program alone, VASP made r²SCAN+rVV10 single points on the same structures for 1099 steps of smaller fragments without spin. Its barriers differed from our DFT code's by a mean 0.004 eV (0.6% of their mean size), and by at most 0.03."], "outcome": "The top is a saddle that was converged on DFT's forces, with a negative curvature along its mode. DFT relaxations from its two sides gave the structures before and after it. Those could stop at 0.05 eV/Å, so either may be a shelf and no true minimum.", "top_above_the_reactants_eV": {"rev-vdW-DF2": 1.79, "r²SCAN+rVV10": 1.73, "optB88-vdW": 1.82, "RPBE": 1.78, "range": "0.09 eV, 5% of their mean size (0.09 eV without RPBE)"}, "reaction_energy_eV": {"rev-vdW-DF2": 0.89, "r²SCAN+rVV10": 0.73, "optB88-vdW": 0.93, "RPBE": 0.79, "range": "0.20 eV, 24% of their mean size (0.20 eV without RPBE)", "signs": "agree"}, "rates": {"about": "By transition-state theory, at kT/h over the highest in free energy of the top and the two sides, with no tunnelling, diffusion or count of equivalent paths. Where two fragments meet, a constant is per site, and is to be multiplied by both coverages. The adsorbate's atoms vibrate harmonically on a rigid slab, with imaginary modes and those under 50 cm⁻¹ raised to that, which understates the entropy of what is loosely bound.", "°C": [200, 300, 400], "forward": {"rev-vdW-DF2_zero_point_change_to_the_top_eV": -0.12, "rev-vdW-DF2_prefactor_over_the_top_at_300_°C_per_s": "2.4e+13", "log10_rate_constant_per_s": {"rev-vdW-DF2": [-4.5, -1.3, 1.0], "r²SCAN+rVV10": [-3.9, -0.8, 1.4], "optB88-vdW": [-4.9, -1.6, 0.7], "RPBE": [-4.4, -1.2, 1.0], "range": [1.0, 0.8, 0.7], "range_without_RPBE": [1.0, 0.8, 0.7]}}, "backward": {"rev-vdW-DF2_zero_point_change_to_the_top_eV": -0.01, "rev-vdW-DF2_prefactor_over_the_top_at_300_°C_per_s": "3.9e+12", "log10_rate_constant_per_s": {"rev-vdW-DF2": [3.1, 4.8, 5.9], "r²SCAN+rVV10": [2.1, 4.0, 5.3], "optB88-vdW": [3.3, 4.9, 6.1], "RPBE": [2.1, 3.9, 5.2], "range": [1.2, 1.0, 0.9], "range_without_RPBE": [1.2, 0.9, 0.8]}}}, "in_rev-vdW-DF2": {"apart": {"CH2C(CH2)N*": "C to 1 Si (×2); N to 1 Co and 1 Si", "CH2*": "C to 1 Co and 1 Si", "CH2CN*": "C to 1 Si; C to 1 Co and 1 Si; N to 1 Co and 1 Si"}, "along_the_path": {"before": {"eV_against_the_top_on_the_structures_mesh": -1.49, "parting_C1–C4_Å": 1.51, "bonded": "C to 1 Si (×2); C to 1 Co; N to 1 Co and 1 Si"}, "top": {"eV_against_the_top_on_the_structures_mesh": 0.0, "parting_C1–C4_Å": 2.25, "bonded": "C to 1 Si (×2); C to 1 Co; N to 1 Co and 1 Si"}, "after": {"eV_against_the_top_on_the_structures_mesh": -0.87, "parting_C1–C4_Å": 3.41, "bonded": "C to 1 Co and 1 Si (×2); C to 1 Si; N to 1 Co and 1 Si"}}, "at_the_top": {"bonds_to_the_slab_Å": {"C1–Si(s)": [1.83], "C4–Co(s)": [2.1], "C5–Si(s)": [1.98], "N8–Si(s)": [1.77], "N8–Co(s)": [2.07]}, "own_bonds_Å": {"C1–H2": 1.1, "C1–H3": 1.09, "C4–C5": 1.48, "C5–H6": 1.09, "C5–H7": 1.1, "C4–N8": 1.26}, "bader_charge_e": -2.1, "bader_charges_e": {"C1": -0.84, "H2": 0.05, "H3": 0.04, "C4": 0.58, "C5": -0.49, "H6": 0.05, "H7": 0.06, "N8": -1.55}, "work_function_eV": {"clean": 5.15, "with_it": 4.59}, "d_band_centre_of_the_bonded_atoms_when_clean_eV": -1.26, "largest_move_of_a_slab_atom_Å": 0.13, "wavenumbers_cm-1": "386i 147 170 227 315 351 385 442 522 622 649 693 717 787 928 989 1043 1331 1389 1583 2984 3002 3079 3111", "structure_Å": "C1 0.00 0.00 1.53; H2 -0.36 -0.63 2.35; H3 -0.18 1.06 1.70; C4 2.16 0.63 1.43; C5 2.20 2.03 1.91; H6 1.27 2.40 2.36; H7 3.07 2.23 2.55; N8 3.10 -0.19 1.21; Si(s) 0.45 -0.74 -0.08; Co(s) 2.36 0.37 -0.64; Si(s) 2.35 2.69 0.06; Si(s) 4.33 -0.77 0.09"}}, "run_times": ["a search for a fragment's poses with the learned potential PET-MAD (116 atoms): 593 s on 16 vCPUs (AMD EPYC).", "a search for a step's saddles with the learned potential PET-MAD (116 atoms): 1,334 s on 16 vCPUs (AMD EPYC).", "rev-vdW-DF2 search for a saddle and its ends in our DFT code, with the learned potential PET-MAD choosing the steps (116 atoms): 447 s on 16 vCPUs (AMD EPYC).", "rev-vdW-DF2 relaxation of a slab in our DFT code (108 atoms): 32 s on 16 vCPUs (AMD EPYC).", "rev-vdW-DF2 single point on a slab in our DFT code, with a search for lower electronic states, 3 runs (108 to 116 atoms): 19 to 314 s each on 16 vCPUs (AMD EPYC).", "r²SCAN+rVV10 single point on a slab in our DFT code, with a search for lower electronic states, 2 runs (108 to 116 atoms): 115 to 380 s each on 16 vCPUs (AMD EPYC, Intel Xeon).", "optB88-vdW single point on a slab in our DFT code, with a search for lower electronic states, 2 runs (108 to 116 atoms): 45 to 254 s each on 16 vCPUs (AMD EPYC, Intel Xeon).", "RPBE single point on a slab in our DFT code, with a search for lower electronic states, 2 runs (108 to 116 atoms): 34 to 133 s each on 16 vCPUs (AMD EPYC, Intel Xeon).", "searches for saddles and their ends with a learned potential, and not DFT (116 atoms): 11 s on one shared H100.", "rev-vdW-DF2 force constants of an adsorbate by finite differences in our DFT code, 2 runs (116 atoms): 473 to 527 s each on 16 vCPUs (AMD EPYC, Intel Xeon)."]}